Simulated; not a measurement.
{"formula": "C26H16CuN4O4", "space_group": "P-1", "property": "effective masses", "method": {"name": "r²SCAN+rVV10 without spin–orbit coupling or phonons, as the bare bands' conductivity masses, averaged over each edge's carriers at 300 K", "program": "The DFT code and BoltzTraP2 26.3.1", "known_error": "We have no test on magnets or on bands as narrow as its electrons' and holes', whose masses depend strongly on the functional, and whose real carriers often hop as small polarons."}, "notes": ["A carrier's mass is the harmonic mean over directions.", "The distance to the next band is the least at one k-point, among the states within 0.1 eV of the edge.", "A density-of-states mass is that of one band with both spins which would hold as many carriers.", "The moments are held in their order, which a real crystal may have lost at 300 K. Another order, even of nearly the same energy, can halve or double a heavy mass.", "Values are capped at 50 mₑ. A heavier mass is only rough, and the interpolation's noise can make it far too light.", "Coordinates of k are in the reciprocal axes of the conventional cell.", "The remaining notes are on the crystal's structure and ground state.", "r²SCAN binds monovalent Cu in oxides too weakly against divalent Cu and the metal, by about 0.1 eV for each Cu atom in our test against measurement. So it makes Cu₂O unstable against CuO and Cu, though the real one is stable.", "Without a U, the gap in r²SCAN+rVV10 of a compound with moments on an open d shell can be several times too narrow.", "r²SCAN+rVV10 can choose the wrong magnetic order, or give one to a crystal that really has none."], "caution": "Some of these results are doubtful; see the notes after them.", "structure": {"cell": {"a": 5.064, "b": 9.127, "c": 12.045, "alpha": 106.39, "beta": 85.09, "gamma": 99.7}, "sites": [["N", "2i", 0.1847, 0.5709, 0.2854], ["N", "2i", 0.2006, 0.8229, 0.9953], ["H", "2i", 0.0353, 0.3282, 0.133], ["H", "2i", -0.0555, 0.0766, 0.4485], ["H", "2i", 0.1645, 0.4468, 0.8608], ["H", "2i", 0.1816, 0.5944, 0.5772], ["H", "2i", 0.2112, 0.1933, 0.6259], ["H", "2i", 0.3221, 0.2604, 0.8683], ["H", "2i", 0.4472, 0.7181, 0.752], ["H", "2i", 0.4651, 0.9518, 0.1218], ["Cu", "1a", 0, 0, 0], ["C", "2i", 0.0787, 0.0873, 0.2323], ["C", "2i", 0.1248, 0.6823, 0.9238], ["C", "2i", 0.1375, 0.1472, 0.4449], ["C", "2i", 0.2402, 0.5547, 0.9217], ["C", "2i", 0.2355, 0.1696, 0.3383], ["C", "2i", 0.3137, 0.6263, 0.3657], ["C", "2i", 0.2841, 0.2134, 0.5434], ["C", "2i", 0.3718, 0.6675, 0.5716], ["C", "2i", 0.4001, 0.8378, 0.0662], ["C", "2i", 0.4686, 0.6942, 0.4654], ["C", "2i", 0.4408, 0.5676, 0.998], ["C", "2i", 0.4786, 0.2851, 0.9295], ["C", "2i", 0.4801, 0.2638, 0.3309], ["O", "2i", 0.1242, 0.0072, 0.7622], ["O", "2i", 0.1778, 0.1213, 0.1389]], "relaxed_in": "r²SCAN+rVV10", "starting_structure": "a measured one from the Crystallography Open Database"}, "values": {"electron_mass_mₑ": 23, "electron_masses_by_direction_mₑ": {"at 4° from [1−10]": 9.0, "at 23° from the normal to the bc plane": "over 50", "at 2° from the normal to the ab plane": "over 50"}, "electron_density_of_states_mass_mₑ": 11, "effective_density_of_conduction_states_at_300_K_per_cm3": 9.8e+20, "conduction_bottom_at": "zone-boundary point k = (0, 0, 0.5)", "distance_to_the_next_conduction_band_of_its_spin_eV": 0.03, "distance_to_the_conduction_bottom_of_the_other_spin_eV": 0.02, "hole_mass_mₑ": "over 50", "hole_masses_by_direction_mₑ": {"along [1−10]": 19, "at 2° from the normal to the ab plane": "over 50", "at 27° from the normal to the bc plane": "over 50"}, "hole_density_of_states_mass_mₑ": 11, "effective_density_of_valence_states_at_300_K_per_cm3": 9.4e+20, "valence_top_at": "zone-boundary point k = (0.5, 0, 0)", "distance_to_the_next_valence_band_of_its_spin_eV": 0.79, "distance_to_the_valence_top_of_the_other_spin_eV": 0.67}, "ground_state": {"method": "r²SCAN+rVV10", "program": "dft", "energy_above_hull_meV_per_atom": 253, "magnetic_order": "ferromagnetic", "kind_of_order_is_decided_in_this_method": false}, "notes_on_the_results": {"notes": ["Electrons, whose edge lies at the zone-boundary point k = (0, 0, 0.5): 8.98 mₑ at 4° from [1−10], 53 at 23° from the normal to the bc plane and 410 at 2° from the normal to the ab plane, with a harmonic mean of 22.6. Their density-of-states mass, that of one band with both spins which would hold as many carriers as all their valleys do, is 11.5 mₑ. At the edge's own wavevector, the next band of its spin lies 0.05 eV higher. Among the states within 0.1 eV of the edge, that vertical distance falls to about 0.03 eV. The other spin's edge lies about 0.02 eV higher.", "Holes, whose edge lies at the zone-boundary point k = (0.5, 0, 0): 18.9 mₑ along [1−10], 350 at 2° from the normal to the ab plane and 860 at 27° from the normal to the bc plane, with a harmonic mean of 53. Their density-of-states mass, that of one band with both spins which would hold as many carriers as all their valleys do, is 11.2 mₑ. At the edge's own wavevector, the next band of its spin lies 0.83 eV lower. Among the states within 0.1 eV of the edge, that vertical distance falls to about 0.79 eV. The other spin's edge lies about 0.67 eV lower.", "HSE06 puts the conduction bottom at Γ, so the electrons' masses may differ from these.", "The gap of these bands, 1.81 eV, is well under HSE06's, 3.36, but HSE06 can overstate the gaps of such compounds, so either may be the nearer.", "The remaining notes are on the crystal's structure and ground state.", "The crystal's relaxation moved far from the starting structure.", "Its volume ends 7% smaller than in the measured structure from which it began. The calculation leaves out thermal and zero-point expansion.", "The magnetic order is undecided, since the lowest states are too close to rank with confidence."]}, "run_times": {"this_property": ["r²SCAN+rVV10 single point with band energies, 6 runs (51 atoms, 96 k-points, spin-polarised): from 48 s (bands at 1 k-point) to 1.9 min (bands at 320 k-points) on 16 vCPUs (AMD EPYC), summing to 8.3 min.", "BoltzTraP2, band interpolation and Boltzmann transport (51 atoms, 4 bands, 508 irreducible k-points): 5 s on 4 vCPUs (AMD EPYC).", "Together these used 2.2 vCPU-hours."]}}